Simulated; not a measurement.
{"material": "I4/mcm CuAl₂(110) on Pm-3m FeRh(111)", "family": "joints between two conductors", "design": {"substrate": "FeRh", "film": "CuAl2", "fit": 1}, "method": "One abrupt interface between two stoichiometric slabs in vacuum, at 0 K, with the film strained to the substrate. Indices are on the axes of each space group's standard setting. Each crystal was relaxed beforehand in r²SCAN+rVV10 in VASP. The learned potential PET-MAD ranked its faces and endings, and with D3 chose the arrangement, and but for magnetic metals and some other magnets set the film's thinning and inner displacements and each slab's far face, which DFT holds as they are. r²SCAN+rVV10 in our DFT code (PAW, 480 eV, dipole correction) relaxed up to 6 Å on each side of the interface, and the same atoms of each slab alone, for up to three pairs of endings. The values are those of the pair with the highest work of separation less the cost of its two cuts, which is the potential's less what the bare slabs gain in DFT.", "check_against_measurements": {"summary": "The works were compared with published values for 30 pairs. The 6 pairs of solid elements, whose values rest on estimated surface energies, were 0.27 J/m² off (root mean square), but the 24 of a metal on a carbide, nitride or boride, mostly measured as liquid drops and then raised by 28% (the median by which the solid metals' calculated surface energies exceed their liquids' measured surface tensions), were 1.3 J/m² too high on average, and their differences hardly beat predicting none (1.15 against 1.26 J/m²). The work functions of 41 faces, nearly all of elements, were 0.31 eV off, and 0.11 eV too low on average. Works between other compounds, and the distance, are unchecked. About a fifth of the library was added after this comparison: most of its magnets, ordered alloys and semimetals, every crystal of over 24 atoms, and those with Pr, Nd or a noble gas.", "properties": {"work of separation": {"bar": "missed, with an error in a change of 1.18 J/m², against a bar of 0.45 and 1.44 for predicting no change", "least_change_taken_as_resolved": "1.45 J/m²"}, "contact potential": {"bar": "missed, with an error in a change of 0.41 eV, against a bar of 0.30 and 0.82 for predicting no change", "least_change_taken_as_resolved": "0.45 eV"}}}, "warnings": ["r²SCAN often makes a magnetic metal's moments too large, as it may FeRh's.", "Nothing tests how far the two crystals would react in time, or whether this interface could be grown. Other faces, endings or oxygen contents can give very different values."], "caution": "Some of these results are doubtful; see the notes after them.", "substrate": {"formula": "FeRh", "space_group": "Pm-3m", "lattice_lengths_A": [2.984, 2.984, 2.984], "face": "(111)", "cells_in_the_ending": 1, "outer_planes_before_relaxing": "Rh, Fe at 0.9 Å, Rh at 1.7 Å, Fe at 2.6 Å", "on_the_relaxed_bare_face": "each element's outermost atom lies at a depth of 0.0 Å for Rh and 0.7 Å for Fe", "bare_work_function_eV": 4.69}, "film": {"formula": "CuAl2", "space_group": "I4/mcm", "lattice_lengths_A": [5.99, 5.99, 4.791], "face": "(110)", "cells_in_the_ending": 1, "outer_planes_before_relaxing": "Al₂, Al at 1.3 Å, Cu₂ at 2.1 Å, Al at 2.9 Å", "on_the_relaxed_bare_face": "each element's outermost atom lies at a depth of 0.0 Å for Al and 2.1 Å for Cu", "note": "The lattice lengths are the unstrained crystal's, and the bare levels the strained film's.", "bare_work_function_eV": 4.57}, "fit": "3 cells of CuAl₂(110) on 4 of FeRh(111), with [1-1-3] along [10-1], in 61.7 Å² and 110 atoms; the film is strained by +1.7% and −0.4% in the plane and −0.4% along its normal", "values": {"work_of_separation_J_per_m2": 4.54, "shortest_distance_across_A": 2.36, "contact_potential_eV": -0.12}, "standard_errors": {}, "definitions": {"work_of_separation_J_per_m2": "The energy to part the interface into two relaxed slabs, with the film still strained.", "shortest_distance_across_A": "The shortest distance between an atom of the substrate and one of the film.", "contact_potential_eV": "The film's work function less the substrate's, on the bare faces that join."}, "search": ["the learned potential PET-MAD, with D3's dispersion, relaxed 32 placings of 4 pairs of endings, and has a work of separation of 4.48 J/m² for this one", "FeRh ends, before relaxing and in one cell of its face, in Rh, Fe at 0.9 Å, Rh at 1.7 Å, Fe at 2.6 Å", "CuAl₂ ends, before relaxing and in one cell of its face, in Al₂, Al at 1.3 Å, Cu₂ at 2.1 Å, Al at 2.9 Å", "the potential has no spin, and was given V in place of Fe", "in the search, magnetic FeRh kept its bulk's structure throughout"], "other_endings": ["in the same DFT with CuAl₂ ending in Al, Cu₂ at 0.8 Å, Al at 1.5 Å, Al₂ at 2.9 Å, which ranks 0.72 J/m² behind: contact potential −0.20 eV and work of separation 3.81 J/m², with a bare work function of 4.48 eV for CuAl₂ and Al–Rh nearest across (its joined cell's furthest atom, of Al, moved 2.42 Å; less sure, for a rearranged joined cell)", "in the same DFT with FeRh ending in Fe, Rh at 0.9 Å, Fe at 1.7 Å, Rh at 2.6 Å, which ranks 1.19 J/m² behind: contact potential +0.52 eV and work of separation 3.29 J/m², with a bare work function of 4.05 eV for FeRh and Al–Fe nearest across (its joined cell's furthest atom, of Al, moved 3.01 Å; less sure, for a rearranged joined cell)"], "bonding": "shortest distance across 2.36 Å (Al–Rh, the film's atom first); contacts within 1.17 times their covalent radii and 0.7 Å of both atoms' shortest: Al–Rh 35.7 per nm² at 2.36–2.64 Å, Al–Fe 16.2 per nm² at 2.48–2.94 Å, Cu–Rh 6.5 per nm² at 2.98–3.09 Å", "magnetism": ["bulk FeRh is ferromagnetic, with 3.4 µB on Fe and 1.1 µB on Rh and 4.4 µB for each formula unit, which came lowest from 4 collinear starts in VASP's r²SCAN before it was relaxed, by 55 meV for each magnetic atom; longer and non-collinear orders weren't tried, and the real crystal's may differ", "in our DFT code's spheres, which differ from VASP's, its magnetic atoms nearest the interface have 3.1 to 3.3 µB on Fe, against 3.4 µB on Fe at the bare face; inside the slab they have 3.4 µB on Fe", "with spins started as in the bulk, the joined cell has 118.0 µB, and its parts 124.9"], "moments_of_the_structures_atoms_bohr_magnetons": [3.53, 1.0, 3.42, 1.08, 3.46, 1.09, 3.44, 1.1, 3.43, 1.07, 3.37, 0.92, 3.31, 0.23, 3.52, 1.0, 3.42, 1.08, 3.46, 1.09, 3.43, 1.1, 3.43, 1.06, 3.37, 0.92, 3.23, 0.24, 3.52, 1.0, 3.42, 1.08, 3.45, 1.08, 3.41, 1.1, 3.4, 1.02, 3.39, 0.92, 3.13, 0.41, 3.52, 1.0, 3.42, 1.08, 3.46, 1.09, 3.41, 1.09, 3.38, 1.02, 3.39, 0.78, 3.13, 0.34, -0.0, -0.0, -0.0, -0.0, -0.0, -0.0, 0.0, -0.0, -0.0, -0.0, 0.0, 0.0, -0.0, 0.0, -0.0, -0.01, -0.02, -0.02, -0.0, -0.0, -0.0, -0.0, -0.0, -0.0, -0.0, -0.0, -0.0, -0.0, -0.0, -0.0, 0.0, -0.0, -0.0, -0.0, -0.03, -0.03, -0.0, -0.0, -0.0, 0.0, -0.0, -0.0, -0.0, -0.0, -0.0, 0.0, -0.0, -0.0, 0.0, -0.0, 0.0, -0.01, -0.02, -0.03], "structure": {"cell_A": [[8.441, 0.0, 0.0], [-4.221, 7.31, 0.0], [0.0, 0.0, 38.4]], "symbols": "Fe Rh Fe Rh Fe Rh Fe Rh Fe Rh Fe Rh Fe Rh Fe Rh Fe Rh Fe Rh Fe Rh Fe Rh Fe Rh Fe Rh Fe Rh Fe Rh Fe Rh Fe Rh Fe Rh Fe Rh Fe Rh Fe Rh Fe Rh Fe Rh Fe Rh Fe Rh Fe Rh Fe Rh Al Cu Cu Al Al Al Al Cu Cu Al Al Al Al Cu Cu Al Al Al Al Cu Cu Al Al Al Al Cu Cu Al Al Al Al Cu Cu Al Al Al Al Cu Cu Al Al Al Al Cu Cu Al Al Al Al Cu Cu Al Al Al", "substrate_atoms": 56, "positions_from_the_learned_potential_A": [[-0.0, 2.44, 7.5], [2.11, 1.22, 8.37], [-2.11, 3.66, 9.23], [-0.0, 2.44, 10.09], [2.11, 1.22, 10.95], [-2.11, 3.66, 11.81], [0.0, 2.44, 12.67], [2.11, 1.22, 13.54], [-2.11, 3.66, 14.4], [0.0, 2.44, 15.26], [2.11, 1.22, 16.12], [-2.11, 3.66, 16.98], [0.0, 2.44, 17.84], [2.11, 1.22, 18.7], [-2.11, 6.09, 7.5], [0.0, 4.87, 8.37], [-4.22, 7.31, 9.23], [-2.11, 6.09, 10.09], [-0.0, 4.87, 10.95], [-4.22, 7.31, 11.81], [-2.11, 6.09, 12.67], [-0.0, 4.87, 13.54], [4.22, 7.31, 14.4], [-2.11, 6.09, 15.26], [0.0, 4.87, 16.12], [4.22, 7.31, 16.98], [-2.11, 6.09, 17.84], [0.0, 4.87, 18.7], [4.22, 2.44, 7.5], [6.33, 1.22, 8.37], [2.11, 3.66, 9.23], [4.22, 2.44, 10.09], [6.33, 1.22, 10.95], [2.11, 3.66, 11.81], [4.22, 2.44, 12.67], [6.33, 1.22, 13.54], [2.11, 3.66, 14.4], [4.22, 2.44, 15.26], [6.33, 1.22, 16.12], [2.11, 3.66, 16.98], [4.22, 2.44, 17.84], [6.33, 1.22, 18.7], [2.11, 6.09, 7.5], [4.22, 4.87, 8.37], [0.0, 7.31, 9.23], [2.11, 6.09, 10.09], [4.22, 4.87, 10.95], [0.0, 7.31, 11.81], [2.11, 6.09, 12.67], [4.22, 4.87, 13.54], [0.0, 7.31, 14.4], [2.11, 6.09, 15.26], [4.22, 4.87, 16.12], [0.0, 7.31, 16.98], [2.11, 6.09, 17.84], [4.22, 4.87, 18.7], [6.98, 1.4, 30.9], [0.65, 0.18, 30.49], [2.76, 6.27, 30.49], [0.65, 2.61, 29.8], [7.67, 0.2, 28.39], [6.29, 2.59, 28.39], [0.65, 2.62, 27.06], [2.76, 6.27, 26.32], [0.65, 0.18, 26.32], [6.98, 1.4, 25.56], [1.33, 1.42, 24.17], [-0.04, 3.77, 24.2], [7.22, 1.56, 22.73], [0.7, 0.16, 21.99], [2.79, 6.31, 22.29], [0.55, 2.71, 20.6], [8.33, 0.0, 19.62], [6.29, 3.53, 19.6], [2.76, 3.83, 30.9], [4.87, 2.61, 30.49], [2.76, 1.4, 30.49], [4.87, 5.05, 29.8], [3.45, 2.64, 28.39], [2.07, 5.03, 28.39], [4.87, 5.05, 27.06], [2.76, 1.4, 26.32], [4.87, 2.62, 26.32], [2.76, 3.83, 25.56], [5.57, 3.87, 24.22], [4.23, 6.23, 24.26], [2.6, 3.72, 22.82], [4.91, 2.63, 22.17], [2.77, 1.34, 22.0], [4.65, 4.99, 21.47], [3.41, 2.85, 20.17], [2.07, 5.26, 20.19], [-1.46, 6.27, 30.9], [0.65, 5.05, 30.49], [-1.46, 3.83, 30.49], [4.87, 0.18, 29.8], [-0.77, 5.08, 28.39], [2.07, 0.16, 28.39], [4.87, 0.18, 27.06], [-1.46, 3.84, 26.32], [0.65, 5.05, 26.32], [-1.46, 6.27, 25.56], [1.31, 6.31, 24.29], [4.15, 1.4, 24.24], [-1.51, 6.25, 23.03], [0.61, 5.05, 22.13], [-1.48, 3.93, 21.98], [4.98, 0.22, 21.89], [-1.77, 6.21, 20.43], [4.34, 0.13, 19.39]], "relaxed_positions_A": [[0.0, 2.44, 7.5], [2.11, 1.22, 8.37], [-2.11, 3.66, 9.23], [0.0, 2.44, 10.09], [2.11, 1.22, 10.95], [-2.11, 3.66, 11.81], [0.0, 2.44, 12.67], [2.1, 1.24, 13.55], [-2.09, 3.68, 14.43], [0.0, 2.44, 15.32], [2.09, 1.26, 16.25], [-2.15, 3.66, 17.0], [-0.11, 2.38, 18.0], [1.85, 1.15, 19.11], [-2.11, 6.09, 7.5], [0.0, 4.87, 8.37], [-4.22, 7.31, 9.23], [-2.11, 6.09, 10.09], [0.0, 4.87, 10.95], [-4.22, 7.31, 11.81], [-2.11, 6.09, 12.67], [0.02, 4.85, 13.56], [4.24, 7.32, 14.42], [-2.14, 6.08, 15.25], [0.02, 4.85, 16.25], [4.2, 7.29, 17.0], [-2.11, 6.1, 17.78], [-0.2, 4.71, 19.09], [4.22, 2.44, 7.5], [6.33, 1.22, 8.37], [2.11, 3.66, 9.23], [4.22, 2.44, 10.09], [6.33, 1.22, 10.95], [2.11, 3.66, 11.81], [4.22, 2.44, 12.67], [6.35, 1.23, 13.51], [2.1, 3.65, 14.56], [4.25, 2.43, 15.18], [6.36, 1.24, 16.03], [1.96, 3.59, 17.33], [4.12, 2.39, 17.68], [6.18, 1.16, 18.54], [2.11, 6.09, 7.5], [4.22, 4.87, 8.37], [0.0, 7.31, 9.23], [2.11, 6.09, 10.09], [4.22, 4.87, 10.95], [0.0, 7.31, 11.81], [2.11, 6.09, 12.67], [4.21, 4.87, 13.53], [-0.03, 7.29, 14.28], [2.12, 6.11, 15.18], [4.12, 4.82, 16.14], [-0.0, 7.32, 16.67], [2.01, 6.06, 17.68], [4.2, 4.88, 18.75], [7.03, 1.65, 30.83], [0.7, 0.43, 30.43], [2.81, 6.52, 30.43], [0.7, 2.86, 29.73], [7.72, 0.45, 28.33], [6.34, 2.84, 28.33], [0.7, 2.87, 26.99], [2.81, 6.52, 26.25], [0.7, 0.43, 26.25], [7.03, 1.65, 25.5], [1.42, 1.64, 24.05], [0.01, 4.1, 24.05], [7.28, 1.79, 22.78], [0.74, 0.39, 21.84], [2.78, 6.56, 22.11], [0.63, 2.82, 20.71], [8.11, -0.02, 19.59], [6.14, 3.41, 19.59], [2.81, 4.08, 30.83], [4.92, 2.87, 30.43], [2.81, 1.65, 30.43], [4.92, 5.3, 29.73], [3.5, 2.89, 28.33], [2.12, 5.28, 28.33], [4.92, 5.3, 26.99], [2.81, 1.65, 26.25], [4.92, 2.87, 26.25], [2.81, 4.09, 25.5], [5.57, 4.11, 24.15], [4.21, 6.49, 24.14], [2.55, 3.93, 22.66], [4.94, 2.82, 22.13], [2.95, 1.36, 21.88], [4.54, 5.08, 21.36], [3.44, 2.84, 20.03], [2.05, 5.22, 20.02], [-1.41, 6.52, 30.83], [0.7, 5.3, 30.43], [-1.41, 4.08, 30.43], [4.92, 0.43, 29.73], [-0.72, 5.33, 28.33], [2.12, 0.41, 28.33], [4.92, 0.43, 26.99], [-1.41, 4.09, 26.25], [0.7, 5.3, 26.25], [-1.41, 6.52, 25.5], [1.37, 6.57, 24.14], [4.25, 1.58, 24.15], [-1.56, 6.43, 22.95], [0.52, 5.57, 21.86], [-1.43, 4.14, 21.86], [5.57, 0.81, 20.97], [-1.93, 6.21, 20.32], [4.13, -0.03, 19.03]], "largest_force_eV_per_A": 0.074}, "notes_on_the_results": {"warnings": ["Real FeRh is ferromagnetic only above about 370 K, and an antiferromagnet below that (Barton et al., Sci. Rep. 7, 44397).", "The joined cell has rearranged, moving an atom of Al in CuAl₂ by 2.2 Å, and another search could end elsewhere."]}, "run_times": ["structure search with the learned potential PET-MAD and D3 (110 atoms): 232 s on 16 vCPUs (AMD EPYC).", "r²SCAN+rVV10 relaxation of a slab in our DFT code, 10 runs (54 to 110 atoms): 39 to 2,961 s each on 16 vCPUs (AMD EPYC, Intel Xeon).", "r²SCAN+rVV10 single point of a slab in our DFT code, 3 runs (110 atoms): 171 to 412 s each on 60 vCPUs (AMD EPYC, Intel Xeon).", "r²SCAN+rVV10 single point of a slab in our DFT code, 4 runs (54 to 56 atoms): 74 to 123 s each on 16 vCPUs (AMD EPYC, Intel Xeon)."]}